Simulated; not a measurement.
{"formula": "Ba4ZrO6", "space_group": "R-3c", "property": "phonon spectrum", "method": {"name": "harmonic phonons by finite displacements in r²SCAN", "program": "The DFT code for the forces and phonopy 4.13 for the interpolation, with our own scripts for the force constants and sums", "known_error": "In our tests of r²SCAN on insulators without moments, the highest optical frequency at Γ, without any longitudinal shift, was typically 1.3% from the measured one (91 crystals) and the entropy at 298 K 1.2% (62), with nine in ten within about 6 and 4%, but one soft polar mode was 30% too low."}, "notes": ["The force constants are from frozen waves at 4 distinct wavevectors, on a superlattice that is at least 14 Å across.", "The LO–TO splitting is from Born charges and ε∞ found by perturbation theory with r²SCAN.", "The sums over the modes are given whether or not the crystal survives to each temperature, and leave out anharmonicity and thermal expansion.", "An instability between the calculated wavevectors could be missed, as could a weak one to a uniform strain.", "The Debye temperature is that of a Debye spectrum with the same mean frequency, and can lie far from the usual one, which rests on the sound waves.", "The dispersion's lines are in the reciprocal axes of the conventional cell, and run from Γ up to the wave that doubles the primitive cell. A point with * is interpolated, which is least sure for the lowest branches, and can make a real mode imaginary. At ζ = 0 the longitudinal modes have their shift for that direction.", "Wavevectors q are in the reciprocal axes of the conventional cell.", "The remaining notes are on the crystal's structure and ground state.", "The gap in r²SCAN is typically 20 to 30% too narrow, by our tests."], "values": {"has_imaginary_modes": false, "highest_frequency_cm-1": 576, "optical_frequencies_at_gamma_cm-1": [47, 47, 66, 66, 73, 73, 76, 76, 78, 78, 78, 96, 103, 110, 110, 111, 111, 122, 128, 128, 137, 137, 148, 155, 155, 176, 176, 186, 188, 196, 209, 209, 225, 225, 230, 243, 243, 270, 270, 288, 295, 295, 316, 316, 322, 322, 323, 347, 347, 351, 354, 354, 365, 403, 403, 417, 424, 424, 433, 435, 435, 565, 572], "frequencies_at_zone_boundary_cm-1": {"q = (1/2, 0, 1/2)": [40, 40, 51, 51, 66, 66, 74, 74, 79, 79, 87, 87, 88, 88, 93, 93, 99, 99, 111, 111, 119, 119, 123, 123, 146, 146, 157, 157, 164, 164, 210, 210, 211, 211, 221, 221, 225, 225, 253, 253, 266, 266, 297, 297, 310, 310, 322, 322, 333, 333, 347, 347, 360, 360, 381, 381, 407, 407, 417, 417, 428, 428, 483, 483, 571, 571], "q = (0, 1/2, 1)": [43, 50, 57, 60, 64, 64, 65, 67, 74, 79, 82, 83, 85, 93, 94, 97, 98, 98, 111, 113, 118, 120, 133, 139, 144, 149, 151, 157, 167, 171, 193, 194, 200, 213, 214, 214, 227, 238, 249, 260, 260, 277, 292, 296, 311, 314, 316, 320, 333, 342, 344, 347, 359, 367, 378, 384, 393, 397, 400, 426, 441, 450, 477, 485, 568, 576], "q = (0, 0, 3/2)": [61, 61, 61, 61, 72, 72, 72, 72, 74, 74, 91, 91, 91, 91, 93, 93, 104, 104, 105, 105, 105, 105, 132, 132, 149, 149, 155, 155, 155, 155, 209, 209, 209, 209, 214, 214, 238, 238, 265, 265, 265, 265, 303, 303, 303, 303, 306, 306, 340, 340, 340, 340, 369, 369, 369, 369, 385, 385, 452, 452, 455, 455, 455, 455, 574, 574]}, "dispersion_cm-1": {"(ζ, 0, 0)": {"ζ = 0": [0, 0, 0, 47, 47, 66, 68, 73, 73, 76, 76, 78, 78, 78, 96, 103, 110, 111, 111, 111, 122, 128, 128, 137, 148, 155, 155, 176, 176, 186, 188, 196, 199, 209, 209, 225, 225, 230, 243, 250, 270, 270, 288, 295, 316, 316, 322, 322, 323, 346, 347, 351, 354, 354, 365, 403, 403, 412, 417, 424, 433, 435, 435, 505, 565, 572], "ζ = 3/4*": [47, 51, 55, 55, 65, 66, 70, 72, 72, 75, 84, 84, 87, 90, 92, 95, 102, 103, 104, 112, 113, 119, 127, 143, 143, 150, 151, 152, 170, 173, 196, 197, 203, 208, 215, 219, 229, 236, 254, 258, 266, 274, 294, 300, 303, 309, 321, 329, 335, 337, 339, 351, 356, 358, 381, 390, 393, 393, 415, 425, 434, 451, 478, 483, 568, 576], "ζ = 3/2": [43, 50, 57, 60, 64, 64, 65, 67, 74, 79, 82, 83, 85, 93, 94, 97, 98, 98, 111, 113, 118, 120, 133, 139, 144, 149, 151, 157, 167, 171, 193, 194, 200, 213, 214, 214, 227, 238, 249, 260, 260, 277, 292, 296, 311, 314, 316, 320, 333, 342, 344, 347, 359, 367, 378, 384, 393, 397, 400, 426, 441, 450, 477, 485, 568, 576]}, "(ζ, ζ, 0)": {"ζ = 0": [0, 0, 0, 47, 47, 66, 68, 73, 73, 76, 76, 78, 78, 78, 96, 103, 110, 111, 111, 111, 122, 128, 128, 137, 148, 155, 155, 176, 176, 186, 188, 196, 199, 209, 209, 225, 225, 230, 243, 250, 270, 270, 288, 295, 316, 316, 322, 322, 323, 346, 347, 351, 354, 354, 365, 403, 403, 412, 417, 424, 433, 435, 435, 505, 565, 572], "ζ = 1/3*": [42, 44, 47, 55, 63, 65, 68, 72, 74, 79, 79, 87, 88, 89, 90, 97, 99, 103, 109, 113, 114, 118, 120, 142, 146, 152, 155, 158, 173, 181, 193, 194, 201, 212, 216, 216, 222, 234, 248, 260, 263, 275, 290, 301, 308, 316, 319, 325, 332, 337, 343, 349, 355, 368, 376, 388, 394, 403, 405, 425, 437, 441, 468, 492, 566, 576], "ζ = 1/2": [43, 50, 57, 60, 64, 64, 65, 67, 74, 79, 82, 83, 85, 93, 94, 97, 98, 98, 111, 113, 118, 120, 133, 139, 144, 149, 151, 157, 167, 171, 193, 194, 200, 213, 214, 214, 227, 238, 249, 260, 260, 277, 292, 296, 311, 314, 316, 320, 333, 342, 344, 347, 359, 367, 378, 384, 393, 397, 400, 426, 441, 450, 477, 485, 568, 576]}, "(0, 0, ζ)": {"ζ = 0": [0, 0, 0, 47, 47, 66, 66, 73, 73, 76, 77, 78, 78, 78, 98, 103, 110, 110, 111, 111, 122, 128, 128, 137, 137, 148, 155, 155, 176, 181, 186, 188, 209, 209, 225, 225, 230, 243, 243, 259, 270, 270, 295, 295, 316, 316, 322, 322, 323, 339, 347, 347, 354, 354, 365, 403, 403, 417, 424, 424, 433, 435, 435, 520, 565, 572], "ζ = 3/4*": [41, 41, 56, 56, 65, 65, 71, 71, 71, 75, 77, 83, 83, 87, 98, 98, 100, 103, 111, 111, 119, 119, 135, 141, 141, 146, 146, 148, 160, 160, 201, 201, 207, 216, 221, 223, 223, 240, 257, 257, 264, 264, 298, 298, 298, 316, 316, 325, 325, 343, 343, 348, 362, 362, 388, 392, 392, 397, 416, 416, 419, 466, 466, 496, 570, 573], "ζ = 3/2": [61, 61, 61, 61, 72, 72, 72, 72, 74, 74, 91, 91, 91, 91, 93, 93, 104, 104, 105, 105, 105, 105, 132, 132, 149, 149, 155, 155, 155, 155, 209, 209, 209, 209, 214, 214, 238, 238, 265, 265, 265, 265, 303, 303, 303, 303, 306, 306, 340, 340, 340, 340, 369, 369, 369, 369, 385, 385, 452, 452, 455, 455, 455, 455, 574, 574]}}, "density_of_states": {"bin_width_cm-1": 40, "percent_of_modes": [1, 15, 17, 10, 5, 11, 6, 7, 10, 6, 6, 3, 1, 0, 3]}, "mean_frequency_cm-1": 228, "mean_frequency_by_element_cm-1": {"Ba": 100, "Zr": 218, "O": 316}, "debye_temperature_of_the_mean_frequency_K": 438, "widest_gap_cm-1": 45, "branch_groups": [{"branches": 42, "range_cm-1": [0, 277], "kinetic_energy_percent": {"Ba": 56, "O": 34}}, {"branches": 22, "range_cm-1": [288, 520], "kinetic_energy_percent": {"O": 90}}, {"branches": 2, "range_cm-1": [565, 576], "kinetic_energy_percent": {"O": 99}}], "zero_point_energy_meV_per_atom": 42.5, "vibrational_free_energy_meV_per_atom": {"50 K": 42, "100 K": 38, "200 K": 22, "298 K": -4, "600 K": -125, "1000 K": -343}, "vibrational_entropy_J_per_K_mol_atoms": {"50 K": 3.6, "100 K": 10.1, "200 K": 21.3, "298 K": 29.6, "600 K": 45.9, "1000 K": 58.4}, "isochoric_heat_capacity_J_per_K_mol_atoms": {"50 K": 6.4, "100 K": 12.7, "200 K": 19.4, "298 K": 22.0, "600 K": 24.1, "1000 K": 24.6}, "isochoric_specific_heat_at_298_K_J_per_g_K": 0.328, "mean_on_site_force_constant_N_per_m": {"Ba": 102, "Zr": 317, "O": 107}, "rms_displacement_along_one_axis_at_298_K_Å": {"Ba": 0.097, "Zr": 0.072, "O": 0.101}, "rms_displacement_along_one_axis_at_0_K_Å": {"Ba": 0.039, "Zr": 0.034, "O": 0.064}, "rms_displacement_by_axis_at_298_K_Å": {"Ba": {"c": 0.093, "perpendicular to c": 0.098}, "Zr": {"c": 0.067, "perpendicular to c": 0.074}, "O": {"c": 0.097, "perpendicular to c": 0.103}}}, "structure": {"cell": {"a": 10.412, "c": 12.926}, "sites": [["Ba", "6a", 0, 0, 0.25], ["Ba", "18e", 0.3611, 0, 0.25], ["Zr", "6b", 0, 0, 0], ["O", "36f", 0.0234, 0.1772, 0.4036]], "relaxed_in": "r²SCAN", "starting_structure": "a calculated one from the Materials Project"}, "ground_state": {"method": "r²SCAN", "program": "dft", "energy_above_hull_meV_per_atom": 53, "magnetic_order": "none"}, "notes_on_the_results": {"notes": ["The optical frequencies at Γ are without the shift of the longitudinal modes, which takes none above the highest.", "The zone's boundary is listed only where a wave doubles the cell. The softest mode there has 89% of its kinetic energy on Ba, and moves the atoms mostly perpendicular to c. Ba moves furthest."]}, "run_times": {"this_property": ["r²SCAN single point, 15 runs (22 atoms, 32 k-points): 14 to 33 s each on 4 vCPUs (AMD EPYC), summing to 7.1 min.", "r²SCAN single point, 42 runs (44 atoms, 16 k-points): 14 to 29 s each on 16 vCPUs (AMD EPYC), summing to 14 min.", "r²SCAN DFPT permittivity and Born charges with their ground state (22 atoms, 3×3×3 k-mesh, further k-points of its own for the field's response): 17 s on 16 vCPUs (AMD EPYC).", "phonopy, phonon spectrum and thermal properties from given force constants (22 atoms): 4 s on 4 vCPUs (AMD EPYC).", "phonopy, phonon density of states from given force constants (22 atoms): 3 s on 4 vCPUs (AMD EPYC).", "phonopy, phonon dispersion from given force constants (22 atoms): 2 s on 4 vCPUs (AMD EPYC).", "Together these used 4.4 vCPU-hours."]}}